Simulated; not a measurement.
{"formula": "KLiSbCl6", "space_group": "P-31c", "property": "a calculation that gave no result", "of": {"calculation": "a fit to the energies of spin orders", "settings": {"transition": "Curie"}}, "method": {"name": "a fit to the energies of spin orders, for the crystal as relaxed in r²SCAN+rVV10", "program": "The DFT code for the ground state"}, "notes": ["The remaining notes are on the crystal's structure and ground state.", "r²SCAN+rVV10 can choose the wrong magnetic order, or give one to a crystal that really has none."], "caution": "The crystal's structure or ground state is in some doubt; see the notes after the results.", "structure": {"cell": {"a": 6.558, "c": 13.415}, "sites": [["K", "2b", 0, 0, 0], ["Li", "2c", "1/3", "2/3", 0.25], ["Sb", "2d", "2/3", "1/3", 0.25], ["Cl", "12i", 0.0029, 0.3707, 0.6416]], "relaxed_in": "r²SCAN+rVV10", "starting_structure": "a calculated one from the Alexandria database"}, "ground_state": {"method": "r²SCAN+rVV10", "program": "dft", "energy_above_hull_meV_per_atom": 65, "magnetic_order": "ferromagnetic", "kind_of_order_is_decided_in_this_method": false}, "notes_on_the_results": {"notes": ["The calculation in r²SCAN+rVV10 gave no ordering temperature. The couplings were to be fitted to the energies of collinear orders. 12 runs were made, in cells of up to 36 atoms, of which 10 are left out, for moments that changed their sizes or directions. The k-meshes have 24 to 48 points. That leaves too few to fix the couplings, so there are no values. Spins that turn over or change size with their order don't follow a Heisenberg model.", "The remaining notes are on the crystal's structure and ground state.", "The magnetic order is undecided, since the lowest states are too close to rank with confidence.", "The gap depends on the order: in r²SCAN+rVV10 and on the same k-points, another state, with opposed spins and no net moment, has a gap that is 0.09 eV wider.", "In r²SCAN+rVV10, a gap as narrow as this crystal's is often half the real one, or less.", "By the formula's charges, its Sb has a partly filled s shell, so in the real crystal those ions may split into two valences, and have no moments. In our tests the lowest forms of BaBiO₃, SrBiO₃ and BiO₂ had two Bi sites and no moments."]}, "run_times": {"this_calculation": ["r²SCAN+rVV10 single point, 12 runs (spin-polarised): from 9 s (18 atoms, 48 k-points) to 38 s (36 atoms, 24 k-points) on 16 vCPUs, summing to 3.4 min."]}}